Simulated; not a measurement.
{"material": "amorphous SiO₂/largely crystalline HfO₂ with an oxide layer of 75% B and 25% Zr", "family": "dipole layers between amorphous silica and largely crystalline hafnia", "design": {"dopant": "B", "codopant": "Zr", "share": 25}, "added_cations_1e14_per_cm2": {"B": 5.44, "Zr": 1.81}, "method": "Learned potentials made this structure. NEP89 quenched the two films, and PET-MAD relaxed them, and then, with every mass set to 25 u, melted the middle of the stack at 5000 K, held it at 3200 K for 4.5 ps, cooled it to 1400 K in 9 ps and then to 100 K, and relaxed it. r²SCAN at 500 eV (PAW, Γ point, dipole correction) then relaxed it for up to 12 steps, towards 0.12 eV/Å. Atoms tagged 0 stayed where the potentials put them, and those tagged 2 moved as one body. The undoped stacks' and crystalline oxides' values were calculated beforehand in the DFT code, with the same PAW files. A threshold shift is the vacuum step of a blank, which is the same stack with a layer of HfO₂, less this stack's.", "check_against_measurements": "This method missed its check: for six elements, differences between mean shifts were 0.32 V off, where 0.25 was allowed and predicting no change gives 0.44. That supports a large change's direction, and not its size. The other quantities are unchecked. No measured shift was compared for B. No measured shift was compared for Zr.", "limits": "There is no silicon channel, gate metal or fixed charge, and the layer was put at the interface by hand. The potentials have no explicit long-range electrostatics. PET-MAD's energies favour large dipoles more than r²SCAN's do, so it probably exaggerates differences between layers. The slab's free faces can set its gap. The melt's height is fixed by an assumed volume for each oxide, which the added thickness mostly repeats.", "note": "This is one small glass. Its step scatters from glass to glass by 0.6 to 1.2 V, depending on the layer, so only the mean of many is a prediction. A state's shares are as the DFT code divides it among the atoms, and another division would give other shares.", "zero_of_the_shifts": "The blank only adds HfO₂ to HfO₂, which should shift nothing, yet its vacuum step lies 0.26 ± 0.05 V from that of the stack with no layer, for an unknown cause. So the zero of these shifts is unsure by about that much, and those from the blank were mostly more negative than the measured ones. This layer's mean shift is negative from the blank and positive from the stack with no layer, so the calculation doesn't show which way it moves a threshold.", "threshold_shift_of_all_cells_V": {"mean": -0.006, "standard_error": 0.083, "cells": 126, "mean_from_the_stack_with_no_layer": 0.252}, "r2SCAN": {"vacuum_step_hafnia_less_silica_eV": -1.573, "slab_gap_eV": 4.415, "highest_filled_state_shares": {"Si": 0.01, "O": 0.94, "Hf": 0.02, "Zr": 0.02, "B": 0.02}, "lowest_empty_state_shares": {"Si": 0.0, "O": 0.41, "Hf": 0.59, "Zr": 0.0, "B": 0.0}, "threshold_shift_V": 0.03, "largest_force_left_eV_per_angstrom": 0.089, "dopants": {"B": {"effective_coordination_number": 2.95, "oxygen_bond_angstrom": 1.366, "share_of_its_oxygens_on_Si": 0.31, "share_of_its_oxygens_on_Hf": 0.5}, "Zr": {"effective_coordination_number": 4.46, "oxygen_bond_angstrom": 2.004, "share_of_its_oxygens_on_Si": 0.33, "share_of_its_oxygens_on_Hf": 0.44}}, "Si_O_Si_bridges": 43, "oxygens_on_one_Si": 10, "O_O_bonds": 0}, "structure_from_the_learned_potentials": {"cell_angstrom": [10.5, 10.5, 29.0], "elements": "Si O Si Si Si O O O O Si O O Si O O O O O Si O O Si O O Si Si O Si O Si O O O O Si O O Si O Si O O O Si Si O Si Si Si O Si O O O Si O O O O O O O O Si O O O O O Si O O Hf O Hf O O O O O O Hf O O O Hf Hf O Hf O O Hf Hf Hf O O Hf O Hf O O Hf Hf Hf O Hf O O O Hf O O Hf Hf Hf O O O O O O Hf O O Hf O O O O O O O O O O Hf O O Hf Hf O O O O O O O O Zr B O Zr O O O B O O O B B B B O O", "tags": "000010011100010000011100110110011101101110000110110000111001101111001000221212122212212122222111211121122122221122122121122111222221111112111111111111111111111111111", "positions_angstrom": [[8.664, 9.329, 6.475], [10.185, 8.838, 6.414], [7.684, 6.596, 6.328], [7.259, 2.282, 8.754], [8.898, 8.768, 11.399], [2.057, 10.131, 6.396], [5.978, 1.662, 7.96], [3.248, 4.929, 14.492], [5.074, 7.07, 12.245], [2.788, 2.386, 9.306], [9.453, 3.037, 5.481], [3.985, 9.291, 7.871], [4.941, 5.082, 6.501], [10.26, 0.292, 9.42], [10.035, 4.465, 7.73], [1.264, 8.725, 8.46], [8.048, 9.364, 7.995], [1.68, 3.224, 8.527], [7.469, 8.053, 8.794], [3.506, 9.299, 12.473], [3.65, 7.386, 9.972], [2.002, 9.868, 12.49], [6.226, 5.941, 5.985], [8.746, 0.332, 5.865], [5.241, 4.305, 9.382], [4.052, 6.386, 11.218], [8.416, 2.32, 7.639], [9.325, 1.042, 10.553], [4.216, 3.082, 9.442], [5.539, 1.998, 6.414], [4.389, 0.881, 6.144], [2.76, 5.871, 12.021], [10.252, 8.357, 10.58], [7.876, 1.476, 9.986], [3.386, 0.126, 7.185], [2.138, 2.31, 10.783], [0.595, 4.576, 10.264], [2.026, 5.938, 6.349], [8.949, 10.38, 11.617], [4.885, 9.884, 11.884], [6.756, 3.73, 9.303], [6.88, 1.986, 5.492], [7.811, 8.13, 5.727], [4.512, 8.522, 9.172], [0.859, 4.606, 8.644], [10.071, 2.308, 11.243], [3.109, 1.209, 14.593], [1.22, 8.806, 6.838], [2.112, 5.104, 13.334], [4.98, 5.179, 10.688], [9.922, 4.499, 6.101], [8.8, 5.603, 5.706], [1.813, 5.718, 7.949], [5.887, 7.891, 8.654], [0.896, 3.266, 11.262], [2.402, 1.82, 15.892], [5.072, 0.98, 12.051], [4.932, 5.23, 8.105], [3.539, 5.602, 5.883], [1.704, 10.033, 10.894], [2.027, 0.643, 13.5], [0.9, 5.006, 5.585], [4.968, 9.614, 10.308], [0.657, 9.458, 9.791], [7.758, 8.195, 10.38], [8.06, 3.547, 17.932], [4.967, 3.49, 6.19], [1.839, 7.519, 6.096], [0.993, 8.823, 13.141], [8.409, 1.913, 6.067], [7.998, 6.759, 7.942], [3.024, 1.074, 8.429], [6.222, 5.249, 21.993], [7.334, 3.499, 21.703], [4.571, 10.496, 19.258], [10.056, 10.497, 21.505], [3.306, 1.849, 19.283], [7.665, 1.75, 23.517], [3.998, 2.313, 13.729], [4.856, 1.746, 23.469], [10.054, 3.492, 21.501], [3.558, 10.496, 23.092], [3.203, 10.412, 17.75], [2.086, 10.496, 21.7], [7.336, 0.001, 21.703], [1.982, 8.862, 18.009], [0.971, 1.746, 21.982], [3.112, 5.169, 19.432], [0.972, 8.746, 21.984], [2.414, 8.747, 23.514], [2.413, 1.749, 23.508], [8.81, 3.496, 23.09], [0.972, 5.245, 21.983], [9.834, 3.41, 19.338], [5.874, 1.838, 19.659], [7.834, 9.904, 14.44], [6.223, 8.75, 21.991], [5.889, 4.993, 19.706], [9.957, 7.054, 19.403], [8.711, 7.083, 17.818], [4.806, 10.499, 21.509], [4.483, 6.797, 19.185], [4.461, 3.466, 19.396], [8.81, 10.499, 23.092], [7.667, 5.247, 23.519], [1.837, 1.64, 17.816], [10.108, 1.747, 23.461], [4.857, 5.248, 23.467], [2.085, 6.996, 21.701], [6.22, 1.75, 21.992], [0.776, 8.802, 19.779], [1.453, 6.722, 18.466], [3.559, 6.995, 23.093], [3.556, 3.496, 23.092], [9.881, 0.034, 19.415], [10.053, 6.995, 21.501], [4.856, 8.746, 23.464], [1.68, 8.241, 16.192], [2.413, 5.246, 23.513], [8.456, 0.037, 17.858], [6.542, 8.471, 16.296], [8.812, 6.997, 23.092], [7.666, 8.753, 23.518], [9.191, 8.127, 15.157], [6.209, 10.399, 15.456], [6.898, 1.791, 16.067], [4.805, 6.997, 21.508], [10.108, 5.244, 23.458], [4.805, 3.497, 21.509], [2.085, 3.498, 21.696], [10.108, 8.742, 23.46], [0.788, 5.083, 19.882], [8.674, 1.745, 19.654], [6.125, 9.254, 19.854], [0.57, 3.201, 17.822], [7.342, 8.823, 18.291], [5.929, 0.03, 17.642], [7.334, 7.0, 21.708], [7.29, 1.679, 18.154], [7.423, 5.484, 18.202], [0.933, 5.964, 14.005], [8.801, 8.744, 19.719], [8.853, 5.301, 19.628], [4.678, 3.68, 17.451], [6.329, 7.122, 18.686], [5.912, 9.126, 12.944], [6.606, 6.046, 16.294], [6.302, 1.754, 13.883], [0.567, 7.735, 14.696], [6.416, 7.254, 15.69], [3.593, 8.571, 19.347], [4.635, 5.0, 15.928], [5.882, 7.177, 14.41], [0.689, 1.679, 19.865], [8.657, 8.186, 12.884], [1.833, 5.626, 19.177], [1.337, 3.798, 12.718], [0.664, 10.484, 17.817], [4.114, 6.436, 17.274], [5.101, 1.738, 13.182], [8.537, 8.792, 14.16], [5.636, 7.799, 13.21], [6.454, 2.593, 15.016], [4.302, 0.121, 14.972], [6.085, 3.839, 15.049]]}, "structure_after_r2SCAN": {"cell_angstrom": [10.5, 10.5, 29.0], "elements": "Si O Si Si Si O O O O Si O O Si O O O O O Si O O Si O O Si Si O Si O Si O O O O Si O O Si O Si O O O Si Si O Si Si Si O Si O O O Si O O O O O O O O Si O O O O O Si O O Hf O Hf O O O O O O Hf O O O Hf Hf O Hf O O Hf Hf Hf O O Hf O Hf O O Hf Hf Hf O Hf O O O Hf O O Hf Hf Hf O O O O O O Hf O O Hf O O O O O O O O O O Hf O O Hf Hf O O O O O O O O Zr B O Zr O O O B O O O B B B B O O", "tags": "000010011100010000011100110110011101101110000110110000111001101111001000221212122212212122222111211121122122221122122121122111222221111112111111111111111111111111111", "positions_angstrom": [[8.664, 9.329, 6.475], [10.185, 8.838, 6.414], [7.684, 6.596, 6.328], [7.259, 2.282, 8.754], [8.918, 8.78, 11.373], [2.057, 10.131, 6.396], [5.978, 1.662, 7.96], [3.254, 5.001, 14.4], [5.059, 7.23, 12.098], [2.796, 2.393, 9.303], [9.453, 3.037, 5.481], [3.985, 9.291, 7.871], [4.941, 5.082, 6.501], [10.239, 0.305, 9.374], [10.035, 4.465, 7.73], [1.264, 8.725, 8.46], [8.048, 9.364, 7.995], [1.68, 3.224, 8.527], [7.469, 8.053, 8.794], [3.44, 9.349, 12.47], [3.618, 7.375, 9.903], [1.972, 10.01, 12.415], [6.226, 5.941, 5.985], [8.746, 0.332, 5.865], [5.25, 4.312, 9.381], [4.046, 6.409, 11.153], [8.416, 2.32, 7.639], [9.327, 1.054, 10.524], [4.224, 3.09, 9.444], [5.539, 1.998, 6.414], [4.389, 0.881, 6.144], [2.759, 5.916, 11.964], [10.275, 8.378, 10.563], [7.866, 1.483, 9.991], [3.386, 0.126, 7.185], [2.151, 2.34, 10.783], [0.592, 4.591, 10.258], [2.026, 5.938, 6.349], [8.967, 10.389, 11.58], [4.824, 9.912, 11.876], [6.761, 3.732, 9.3], [6.88, 1.986, 5.492], [7.811, 8.13, 5.727], [4.512, 8.522, 9.172], [0.859, 4.606, 8.644], [10.084, 2.312, 11.215], [3.145, 1.464, 14.374], [1.22, 8.806, 6.838], [2.097, 5.168, 13.276], [5.003, 5.202, 10.686], [9.922, 4.499, 6.101], [8.8, 5.603, 5.706], [1.813, 5.718, 7.949], [5.887, 7.891, 8.654], [0.898, 3.284, 11.251], [2.48, 2.125, 15.665], [4.996, 1.008, 11.904], [4.932, 5.23, 8.105], [3.539, 5.602, 5.883], [1.722, 10.109, 10.809], [2.039, 0.838, 13.341], [0.9, 5.006, 5.585], [4.968, 9.577, 10.325], [0.652, 9.487, 9.759], [7.774, 8.188, 10.376], [8.215, 3.744, 17.643], [4.967, 3.49, 6.19], [1.839, 7.519, 6.096], [0.893, 9.033, 13.055], [8.409, 1.913, 6.067], [7.998, 6.759, 7.942], [3.024, 1.074, 8.429], [6.335, 5.449, 21.684], [7.447, 3.7, 21.393], [4.699, 10.709, 18.952], [10.168, 10.697, 21.196], [3.429, 2.113, 18.956], [7.778, 1.95, 23.207], [4.035, 2.532, 13.467], [4.969, 1.947, 23.159], [10.167, 3.692, 21.191], [3.671, 10.697, 22.782], [3.288, 10.646, 17.495], [2.199, 10.696, 21.39], [7.449, 0.202, 21.394], [2.096, 9.083, 17.735], [1.084, 1.946, 21.672], [3.234, 5.336, 19.089], [1.085, 8.947, 21.675], [2.527, 8.948, 23.205], [2.526, 1.949, 23.198], [8.923, 3.697, 22.78], [1.085, 5.446, 21.674], [9.929, 3.616, 19.036], [6.002, 2.025, 19.368], [7.951, 10.142, 14.242], [6.336, 8.951, 21.682], [6.017, 5.226, 19.474], [10.081, 7.235, 19.1], [8.829, 7.243, 17.544], [4.919, 10.7, 21.199], [4.606, 6.988, 18.88], [4.625, 3.672, 19.097], [8.922, 10.699, 22.782], [7.78, 5.448, 23.209], [1.904, 1.857, 17.573], [10.221, 1.948, 23.152], [4.97, 5.448, 23.158], [2.197, 7.197, 21.391], [6.333, 1.95, 21.683], [0.889, 8.997, 19.484], [1.598, 6.927, 18.159], [3.672, 7.196, 22.783], [3.669, 3.697, 22.782], [9.964, 0.23, 19.104], [10.166, 7.196, 21.192], [4.969, 8.946, 23.155], [1.837, 8.449, 15.916], [2.526, 5.447, 23.204], [8.539, 0.24, 17.552], [6.586, 8.633, 15.983], [8.925, 7.197, 22.783], [7.779, 8.953, 23.209], [9.275, 8.408, 15.119], [6.252, 10.585, 15.157], [6.987, 1.996, 15.738], [4.918, 7.197, 21.199], [10.221, 5.445, 23.148], [4.918, 3.697, 21.2], [2.198, 3.699, 21.387], [10.221, 8.942, 23.151], [0.908, 5.298, 19.569], [8.777, 1.938, 19.336], [6.25, 9.466, 19.528], [0.684, 3.451, 17.546], [7.467, 9.008, 17.976], [6.016, 0.233, 17.315], [7.447, 7.2, 21.399], [7.39, 1.897, 17.822], [7.527, 5.649, 17.957], [0.926, 6.065, 13.913], [8.914, 8.933, 19.401], [8.958, 5.5, 19.375], [5.119, 3.894, 17.2], [6.445, 7.321, 18.392], [5.829, 9.207, 13.033], [6.787, 6.202, 16.059], [6.338, 1.899, 13.574], [0.59, 7.863, 14.574], [6.413, 7.378, 15.508], [3.734, 8.769, 19.019], [4.821, 5.16, 15.622], [5.651, 7.166, 14.345], [0.8, 1.868, 19.553], [8.668, 8.235, 12.874], [1.959, 5.814, 18.851], [1.326, 3.841, 12.704], [0.75, 10.679, 17.516], [4.282, 6.591, 16.973], [5.103, 1.877, 12.945], [8.614, 8.99, 14.078], [5.516, 7.86, 13.171], [6.557, 2.775, 14.671], [4.328, 0.387, 14.763], [6.232, 4.041, 14.638]]}, "run_times": ["melt and quench of 2 cells with the learned potential PET-MAD, 64 runs (165 atoms): 2,003 to 8,393 s each on 4 vCPUs (AMD EPYC, Intel Xeon).", "r²SCAN relaxation, 128 runs (165 atoms): 113 to 844 s each on 16 vCPUs (AMD EPYC, Intel Xeon).", "HSE06 single point, 4 runs (165 atoms): 447 to 680 s each on 16 vCPUs (AMD EPYC, Intel Xeon)."]}